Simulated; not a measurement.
{"formula": "YSc3Te6", "space_group": "P2_1/m", "property": "Bader charges", "method": {"name": "r²SCAN+rVV10, with Bader's analysis of the density", "program": "our DFT code", "known_error": "In our tests on over 100 crystals, our DFT code's and VASP's mean charges of an element differed by 0.01 e in the median, and by about 0.3 e at most, in perchlorates, where our DFT code's match a calculation with all the electrons."}, "notes": ["Sites are numbered by element in the order of the structure's list, and are given only where an element's atoms differ by 0.05 e or more.", "A Bader charge is not an oxidation state: in a salt it's usually smaller, and in an alloy it also counts how the atoms share the space.", "Our own script averages the atoms' charges, and gives any maximum of the density on a bond between two like atoms of a non-metal or metalloid to those atoms.", "The values leave out spin–orbit coupling.", "The remaining notes are on the crystal's structure and ground state.", "The ground state's band edges weren't searched for again with spin–orbit coupling, so its gap with that may be too wide. The ground state's two gaps alone don't show whether spin–orbit coupling has inverted the bands.", "With spin–orbit coupling a gap in r²SCAN+rVV10 is usually too narrow, unless the bands are inverted, so it needn't be nearer the real one than the gap without."], "caution": "The crystal's structure or ground state is in some doubt; see the notes after the results.", "structure": {"cell": {"a": 12.028, "b": 4.173, "c": 12.259, "beta": 109.56}, "sites": [["Y", "2e", 0.048, 0.25, 0.1997], ["Sc", "2e", 0.1571, 0.25, 0.5832], ["Sc", "2e", 0.4368, 0.25, 0.3379], ["Sc", "2e", 0.6839, 0.25, 0.001], ["Te", "2e", 0.1162, 0.25, 0.9685], ["Te", "2e", 0.3905, 0.25, 0.5605], ["Te", "2e", 0.4791, 0.25, 0.1173], ["Te", "2e", 0.7371, 0.25, 0.774], ["Te", "2e", 0.801, 0.25, 0.2501], ["Te", "2e", 0.9182, 0.25, 0.5932]], "relaxed_in": "r²SCAN+rVV10", "starting_structure": "a calculated one from the Alexandria database"}, "values": {"mean_charges_e": {"Y": 1.83, "Sc": 1.69, "Te": -1.15}, "charges_of_unlike_sites_e": {"Te1": -1.16, "Te2": -1.16, "Te3": -1.08, "Te4": -1.18, "Te5": -1.11, "Te6": -1.21}, "mean_basin_volumes_Å3": {"Y": 16.4, "Sc": 12.0, "Te": 39.6}}, "ground_state": {"method": "r²SCAN+rVV10", "program": "our DFT code", "energy_above_hull_meV_per_atom": 42, "magnetic_order": "none"}, "notes_on_the_results": {"notes": ["The remaining notes are on the crystal's structure and ground state.", "In r²SCAN+rVV10, a gap as narrow as this crystal's is often half the real one, or less."]}, "run_times": {"this_property": ["Our DFT code, r²SCAN+rVV10 single point with Bader charges (20 atoms, 81 k-points): 28 s on 16 vCPUs (AMD EPYC)."]}}